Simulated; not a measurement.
{"material": "amorphous SiO₂/largely crystalline HfO₂ with an oxide layer of 50% Li and 50% Ta", "family": "dipole layers between amorphous silica and largely crystalline hafnia", "design": {"dopant": "Li", "codopant": "Ta", "share": 50}, "added_cations_1e14_per_cm2": {"Li": 3.63, "Ta": 3.63}, "method": "Learned potentials made this structure. NEP89 quenched the two films, and PET-MAD relaxed them, and then, with every mass set to 25 u, melted the middle of the stack at 5000 K, held it at 3200 K for 4.5 ps, cooled it to 1400 K in 9 ps and then to 100 K, and relaxed it. r²SCAN at 500 eV (PAW, Γ point, dipole correction) then relaxed it for up to 12 steps, towards 0.12 eV/Å. Atoms tagged 0 stayed where the potentials put them, and those tagged 2 moved as one body. The undoped stacks' and crystalline oxides' values were calculated beforehand in the DFT code, with the same PAW files. A threshold shift is the vacuum step of a blank, which is the same stack with a layer of HfO₂, less this stack's.", "check_against_measurements": "This method missed its check: for six elements, differences between mean shifts were 0.32 V off, where 0.25 was allowed and predicting no change gives 0.44. That supports a large change's direction, and not its size. The other quantities are unchecked. No measured shift was compared for Li.", "limits": "There is no silicon channel, gate metal or fixed charge, and the layer was put at the interface by hand. The potentials have no explicit long-range electrostatics. PET-MAD's energies favour large dipoles more than r²SCAN's do, so it probably exaggerates differences between layers. The slab's free faces can set its gap. The melt's height is fixed by an assumed volume for each oxide, which the added thickness mostly repeats.", "note": "This is one small glass. Its step scatters from glass to glass by 0.6 to 1.2 V, depending on the layer, so only the mean of many is a prediction. A state's shares are as the DFT code divides it among the atoms, and another division would give other shares.", "zero_of_the_shifts": "The blank only adds HfO₂ to HfO₂, which should shift nothing, yet its vacuum step lies 0.26 ± 0.05 V from that of the stack with no layer, for an unknown cause. So the zero of these shifts is unsure by about that much, and those from the blank were mostly more negative than the measured ones.", "threshold_shift_of_all_cells_V": {"mean": -0.584, "standard_error": 0.069, "cells": 128, "mean_from_the_stack_with_no_layer": -0.319}, "r2SCAN": {"vacuum_step_hafnia_less_silica_eV": -2.911, "slab_gap_eV": 2.929, "highest_filled_state_shares": {"Si": 0.04, "O": 0.95, "Hf": 0.0, "Ta": 0.0, "Li": 0.0}, "lowest_empty_state_shares": {"Si": 0.0, "O": 0.4, "Hf": 0.6, "Ta": 0.0, "Li": 0.0}, "threshold_shift_V": 0.509, "largest_force_left_eV_per_angstrom": 0.099, "dopants": {"Li": {"effective_coordination_number": 2.75, "oxygen_bond_angstrom": 1.935, "share_of_its_oxygens_on_Si": 0.33, "share_of_its_oxygens_on_Hf": 0.67}, "Ta": {"effective_coordination_number": 5.11, "oxygen_bond_angstrom": 1.941, "share_of_its_oxygens_on_Si": 0.45, "share_of_its_oxygens_on_Hf": 0.5}}, "Si_O_Si_bridges": 41, "oxygens_on_one_Si": 15, "O_O_bonds": 0}, "structure_from_the_learned_potentials": {"cell_angstrom": [10.5, 10.5, 29.0], "elements": "Si O O O O O Si Si Si O O Si O O O O Si O Si O O Si Si O O O Si O O Si O O Si Si O Si O Si O O Si Si Si O O O O O Si O O O O O O O O O Si O O O Si O Si O Si O O O Si O Hf Hf Hf O O O O O O O O O O O O Hf Hf Hf O O Hf Hf Hf O Hf Hf O Hf Hf O O O O O Hf O O O Hf Hf O Hf O O O Hf O Hf O O O O O O O O Hf O O O O O O Hf Hf Hf O Hf O O O O Ta O O O Li O Ta Ta Li Ta Li O O O O O O O O Li", "tags": "11100010111010010101100000010100011110001100100101010010101101101001010122221122211221111112112221212121112211112111221221111222221221212221112211111111111111111111", "positions_angstrom": [[9.33, 4.364, 11.432], [9.002, 5.148, 10.043], [4.313, 9.911, 10.044], [1.648, 9.165, 5.814], [3.771, 7.743, 5.436], [7.476, 1.032, 6.077], [1.663, 1.05, 13.339], [8.667, 5.42, 8.49], [8.023, 7.494, 16.236], [2.743, 9.418, 15.882], [5.771, 3.929, 11.314], [5.131, 8.196, 6.223], [9.473, 8.895, 11.484], [7.151, 5.95, 8.37], [3.136, 3.356, 7.379], [3.487, 2.854, 10.989], [9.757, 3.975, 6.468], [8.494, 4.913, 18.47], [4.71, 3.02, 7.351], [2.926, 0.049, 13.537], [1.877, 4.129, 9.692], [0.182, 9.459, 6.43], [2.316, 7.725, 6.132], [6.136, 0.165, 8.099], [9.752, 8.157, 6.092], [8.655, 4.036, 7.656], [6.038, 0.501, 6.539], [1.779, 9.261, 11.074], [9.465, 2.635, 5.662], [2.007, 3.649, 11.363], [4.958, 1.707, 6.413], [1.26, 6.576, 5.713], [10.224, 6.617, 6.277], [3.363, 8.895, 10.886], [3.573, 4.925, 14.965], [4.97, 2.725, 10.492], [8.307, 3.078, 11.67], [5.891, 5.716, 7.381], [1.317, 1.88, 8.681], [0.708, 3.971, 7.185], [5.835, 0.016, 9.732], [2.392, 5.496, 13.84], [0.189, 0.71, 8.839], [9.818, 6.382, 7.849], [7.593, 10.109, 12.924], [0.458, 9.828, 8.006], [9.933, 0.17, 5.714], [5.791, 1.333, 10.712], [9.016, 1.282, 6.43], [1.718, 2.295, 12.387], [6.062, 6.858, 6.207], [10.441, 0.488, 10.386], [9.345, 1.273, 8.051], [4.539, 5.926, 8.273], [3.491, 7.478, 10.099], [2.402, 7.455, 7.742], [7.181, 7.671, 12.046], [9.585, 5.311, 5.539], [0.282, 9.852, 11.477], [2.623, 4.877, 12.376], [4.741, 8.423, 7.794], [4.086, 8.484, 12.277], [6.969, 9.756, 14.362], [5.104, 2.772, 8.895], [7.818, 9.055, 11.648], [5.697, 9.625, 5.716], [1.774, 3.389, 8.25], [0.364, 4.104, 11.614], [5.662, 4.224, 6.781], [2.792, 3.122, 17.702], [3.788, 7.325, 8.549], [7.083, 9.652, 10.313], [4.438, 4.483, 23.124], [7.938, 9.736, 23.142], [6.188, 1.819, 22.028], [7.938, 0.704, 21.75], [2.836, 6.671, 19.946], [6.614, 9.698, 19.341], [6.19, 8.441, 23.512], [4.439, 3.23, 21.54], [7.942, 8.485, 21.557], [5.37, 9.511, 14.326], [4.056, 0.456, 18.516], [6.186, 5.63, 23.557], [6.185, 0.384, 23.564], [8.925, 2.725, 15.322], [6.243, 1.885, 19.887], [2.122, 4.643, 16.55], [4.686, 6.057, 19.239], [5.404, 5.735, 15.586], [5.561, 4.255, 19.114], [4.438, 0.703, 21.742], [8.836, 4.495, 16.594], [10.368, 9.774, 17.888], [4.438, 9.737, 23.139], [0.938, 0.704, 21.743], [0.938, 4.484, 23.13], [7.701, 3.363, 19.41], [4.44, 8.482, 21.556], [0.958, 2.804, 19.204], [7.936, 4.483, 23.128], [6.637, 6.91, 16.811], [2.688, 0.387, 23.56], [8.79, 8.274, 17.467], [6.285, 7.056, 19.923], [9.646, 7.108, 19.92], [2.69, 7.073, 22.037], [9.684, 3.191, 23.503], [9.529, 2.346, 19.845], [0.43, 0.057, 12.931], [4.386, 2.457, 18.84], [0.965, 6.656, 19.223], [9.691, 8.443, 23.513], [7.991, 8.221, 19.412], [9.229, 9.863, 19.435], [1.456, 6.442, 17.176], [7.939, 5.958, 21.744], [9.687, 1.822, 22.032], [8.563, 5.184, 12.679], [9.69, 7.074, 22.038], [2.69, 5.632, 23.557], [2.46, 7.15, 13.879], [4.359, 7.508, 15.493], [0.65, 1.17, 17.84], [2.671, 2.074, 19.972], [2.689, 3.191, 23.495], [0.933, 3.231, 21.546], [9.689, 0.386, 23.564], [2.688, 1.82, 22.026], [7.938, 3.231, 21.542], [8.967, 6.269, 15.746], [9.688, 5.631, 23.558], [0.94, 5.956, 21.744], [0.223, 3.546, 16.984], [0.938, 8.482, 21.556], [4.754, 9.606, 19.676], [0.938, 9.738, 23.138], [6.189, 7.074, 22.036], [6.187, 3.189, 23.497], [2.995, 7.822, 17.019], [9.758, 0.017, 16.094], [1.4, 8.601, 18.326], [4.439, 5.956, 21.739], [2.688, 8.444, 23.51], [10.4, 1.755, 16.034], [6.83, 4.289, 16.116], [1.182, 4.895, 14.763], [3.958, 5.742, 17.369], [8.059, 6.802, 13.376], [1.045, 4.736, 19.1], [3.61, 8.82, 14.135], [6.779, 2.243, 15.958], [5.516, 7.016, 12.062], [6.965, 3.969, 12.748], [7.818, 0.572, 19.717], [7.76, 8.421, 14.929], [1.338, 1.64, 14.878], [5.169, 2.136, 16.855], [7.878, 2.41, 17.608], [6.152, 5.551, 13.728], [4.338, 8.129, 18.458], [7.11, 0.446, 15.464], [6.467, 2.721, 14.059], [3.494, 0.622, 16.626]]}, "structure_after_r2SCAN": {"cell_angstrom": [10.5, 10.5, 29.0], "elements": "Si O O O O O Si Si Si O O Si O O O O Si O Si O O Si Si O O O Si O O Si O O Si Si O Si O Si O O Si Si Si O O O O O Si O O O O O O O O O Si O O O Si O Si O Si O O O Si O Hf Hf Hf O O O O O O O O O O O O Hf Hf Hf O O Hf Hf Hf O Hf Hf O Hf Hf O O O O O Hf O O O Hf Hf O Hf O O O Hf O Hf O O O O O O O O Hf O O O O O O Hf Hf Hf O Hf O O O O Ta O O O Li O Ta Ta Li Ta Li O O O O O O O O Li", "tags": "11100010111010010101100000010100011110001100100101010010101101101001010122221122211221111112112221212121112211112111221221111222221221212221112211111111111111111111", "positions_angstrom": [[9.458, 4.394, 11.409], [9.052, 5.152, 10.032], [4.373, 9.936, 10.05], [1.648, 9.165, 5.814], [3.771, 7.743, 5.436], [7.476, 1.032, 6.077], [1.762, 1.016, 13.214], [8.667, 5.42, 8.49], [8.236, 7.471, 16.121], [2.982, 9.437, 15.834], [5.931, 3.954, 11.228], [5.131, 8.196, 6.223], [9.551, 8.831, 11.428], [7.151, 5.95, 8.37], [3.136, 3.356, 7.379], [3.62, 2.92, 11.06], [9.757, 3.975, 6.468], [8.789, 4.89, 18.311], [4.71, 3.02, 7.351], [3.038, 0.029, 13.413], [1.955, 4.115, 9.689], [0.182, 9.459, 6.43], [2.316, 7.725, 6.132], [6.136, 0.165, 8.099], [9.752, 8.157, 6.092], [8.655, 4.036, 7.656], [6.038, 0.501, 6.539], [1.846, 9.252, 11.045], [9.465, 2.635, 5.662], [2.106, 3.669, 11.345], [4.958, 1.707, 6.413], [1.26, 6.576, 5.713], [10.224, 6.617, 6.277], [3.429, 8.903, 10.864], [3.752, 4.932, 14.913], [5.065, 2.743, 10.484], [8.477, 3.071, 11.644], [5.891, 5.716, 7.381], [1.317, 1.88, 8.681], [0.708, 3.971, 7.185], [5.896, 0.031, 9.721], [2.536, 5.511, 13.838], [0.189, 0.71, 8.839], [9.818, 6.382, 7.849], [7.734, 10.102, 12.834], [0.458, 9.828, 8.006], [9.933, 0.17, 5.714], [5.879, 1.347, 10.706], [9.016, 1.282, 6.43], [1.74, 2.232, 12.221], [6.062, 6.858, 6.207], [10.462, 0.469, 10.387], [9.345, 1.273, 8.051], [4.539, 5.926, 8.273], [3.54, 7.476, 10.105], [2.402, 7.455, 7.742], [7.221, 7.669, 11.968], [9.585, 5.311, 5.539], [0.339, 9.816, 11.442], [2.729, 4.89, 12.378], [4.741, 8.423, 7.794], [4.201, 8.463, 12.228], [7.132, 9.753, 14.276], [5.104, 2.772, 8.895], [7.9, 9.033, 11.567], [5.697, 9.625, 5.716], [1.774, 3.389, 8.25], [0.489, 4.193, 11.629], [5.662, 4.224, 6.781], [3.095, 3.028, 17.567], [3.788, 7.325, 8.549], [7.158, 9.656, 10.254], [4.786, 4.418, 22.983], [8.286, 9.67, 23.001], [6.536, 1.753, 21.886], [8.286, 0.638, 21.609], [3.181, 6.625, 19.82], [6.95, 9.632, 19.216], [6.538, 8.376, 23.37], [4.787, 3.165, 21.398], [8.29, 8.42, 21.416], [5.52, 9.608, 14.257], [4.402, 0.414, 18.392], [6.534, 5.565, 23.416], [6.533, 0.319, 23.422], [9.163, 2.714, 15.182], [6.587, 1.839, 19.754], [2.352, 4.607, 16.528], [5.03, 6.034, 19.096], [5.613, 5.718, 15.504], [5.874, 4.218, 18.984], [4.786, 0.637, 21.601], [9.114, 4.492, 16.42], [10.693, 9.717, 17.736], [4.786, 9.672, 22.998], [1.286, 0.639, 21.602], [1.286, 4.419, 22.989], [8.044, 3.32, 19.258], [4.788, 8.417, 21.415], [1.296, 2.746, 19.04], [8.285, 4.417, 22.987], [6.886, 6.87, 16.771], [3.036, 0.322, 23.419], [9.083, 8.235, 17.31], [6.64, 6.999, 19.796], [9.974, 7.036, 19.789], [3.038, 7.008, 21.896], [10.033, 3.126, 23.362], [9.869, 2.31, 19.71], [0.512, 0.007, 12.905], [4.706, 2.419, 18.716], [1.306, 6.624, 19.108], [10.039, 8.378, 23.372], [8.326, 8.154, 19.249], [9.567, 9.799, 19.286], [1.732, 6.458, 17.072], [8.287, 5.893, 21.603], [10.035, 1.756, 21.89], [8.679, 5.188, 12.652], [10.038, 7.009, 21.897], [3.038, 5.566, 23.416], [2.618, 7.165, 13.921], [4.641, 7.516, 15.38], [0.932, 1.114, 17.714], [3.0, 2.014, 19.842], [3.037, 3.126, 23.354], [1.282, 3.166, 21.404], [10.037, 0.321, 23.423], [3.036, 1.755, 21.885], [8.286, 3.166, 21.401], [9.171, 6.267, 15.576], [10.036, 5.566, 23.416], [1.288, 5.89, 21.602], [0.471, 3.482, 16.915], [1.286, 8.416, 21.415], [5.094, 9.573, 19.546], [1.286, 9.673, 22.997], [6.537, 7.008, 21.895], [6.535, 3.124, 23.356], [3.283, 7.818, 16.918], [10.036, -0.028, 15.97], [1.728, 8.569, 18.269], [4.788, 5.891, 21.598], [3.036, 8.378, 23.369], [10.621, 1.724, 15.924], [7.107, 4.279, 15.998], [1.349, 4.887, 14.781], [4.222, 5.708, 17.274], [8.099, 6.795, 13.294], [1.472, 4.691, 18.901], [3.787, 8.844, 14.064], [7.06, 2.231, 15.832], [5.582, 6.934, 11.895], [7.107, 3.949, 12.67], [8.157, 0.516, 19.546], [7.873, 8.388, 14.832], [1.528, 1.662, 14.743], [5.466, 2.112, 16.759], [8.206, 2.37, 17.473], [6.301, 5.537, 13.647], [4.663, 8.098, 18.339], [7.377, 0.423, 15.377], [6.626, 2.68, 13.979], [3.856, 0.626, 16.506]]}, "run_times": ["melt and quench of 2 cells with the learned potential PET-MAD, 64 runs (164 atoms): 1,994 to 6,087 s each on 4 vCPUs (AMD EPYC, Intel Xeon).", "r²SCAN relaxation, 128 runs (164 atoms): 133 to 857 s each on 16 vCPUs (AMD EPYC, Intel Xeon).", "HSE06 single point, 4 runs (164 atoms): 592 to 781 s each on 16 vCPUs (AMD EPYC, Intel Xeon)."]}